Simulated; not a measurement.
{"formula": "Ti6VBi2", "space_group": "P-62m", "property": "relaxed structure and formation energy", "method": {"name": "r²SCAN", "program": "dft", "known_error": "On compounds other than oxides and halides in our tests, it missed measured formation enthalpies by 0.06 eV per atom and volumes by 1.6% on average. Its competing phases and elements may have used any of our builds. Put on one zero, their energies agreed within 0.13 meV per atom in nine of ten, but about one magnetic run in fifty ended in another state."}, "notes": ["A learned potential took the relaxation's first steps, and DFT finished it. No distortion of lower symmetry was looked for, except any that an order of spins or orbitals brings, so the crystal may be unstable against one.", "The values with spin–orbit coupling rest on a further run, with no atom moved and the spins started along c. All the others leave it out. In our tests on four compounds of Pb, formation energies lay 0.12 eV per atom below measured enthalpies on average without the coupling, and 0.03 below with it.", "The hull is built from a list of measured and predicted phases of these elements, in the same method. Most of those were relaxed by a learned potential and then loosely by DFT, which in a few left the potential's cell as it was.", "In our tests the cohesive energies of 22 transition metals missed by 0.4 eV per atom on average, and a compound carries its elements' errors in proportion.", "Without spin–orbit coupling, which lowers free atoms of Tl, Pb, Bi and Po, the cohesive energy is too high.", "The states at the Fermi level are averaged over about 0.1 eV.", "A label such as Ti1 counts that element's sites, in the structure's order.", "The formation energy is relative to ω-Ti (lower in r²SCAN than its usual form), bcc V and rhombohedral Bi.", "Our list of phases has no other structure of this formula, so none was compared."], "caution": "Some of these results are doubtful; see the notes after them.", "structure": {"cell": {"a": 7.461, "c": 3.526}, "sites": [["Ti", "3f", 0.3721, 0, 0], ["Ti", "3g", 0.7611, 0, 0.5], ["V", "1a", 0, 0, 0], ["Bi", "2d", "1/3", "2/3", 0.5]], "relaxed_in": "r²SCAN", "before_relaxation": {"source": "a calculated one from the Open Quantum Materials Database", "space_group": "P-62m", "cell": {"a": 7.504, "c": 3.482}, "sites": [["Ti", "3f", 0.3638, 0, 0], ["Ti", "3g", 0.7625, 0, 0.5], ["V", "1a", 0, 0, 0], ["Bi", "2d", "1/3", "2/3", 0.5]]}}, "values": {"formation_energy_eV_per_atom": -0.116, "energy_above_hull_meV_per_atom": 54, "cohesive_energy_eV_per_atom": 4.26, "band_gap_eV": 0.0, "states_at_fermi_level_per_eV_per_atom": 0.82, "unenhanced_sommerfeld_coefficient_mJ_per_K2_per_mol_of_atoms": 1.94, "density_g_per_cm3": 7.39, "volume_Å3_per_atom": 18.89, "magnetic_order": "antiferromagnetic", "kind_of_order_is_decided_in_this_method": true, "net_moment_μB_per_formula_unit": 0.0, "formation_energy_with_spin_orbit_eV_per_atom": -0.094, "band_gap_with_spin_orbit_eV": 0.0, "states_at_fermi_level_with_spin_orbit_per_eV_per_atom": 0.82, "dimensions_of_bonding": 3, "is_polar": false, "nearest_neighbours_Å": {"Ti–V": 2.51, "Ti–Bi": 2.9}, "neighbours": {"Ti1": "1 V at 2.78 Å, 4 Bi at 2.94 Å and 6 Ti (4 at 3.01 and 2 at 3.40 Å)", "Ti2": "2 V at 2.51 Å (89° apart), 2 Bi at 2.90 Å and 8 Ti (4 at 3.01, 2 at 3.09 and 2 at 3.40 Å)", "V": "9 Ti (6 at 2.51 and 3 at 2.78 Å) [tricapped trigonal prism]", "Bi": "9 Ti (3 at 2.90 and 6 at 2.94 Å)"}, "shortest_distances_of_other_pairs_Å": {"V–V": 3.53, "Bi–Bi": 3.53}, "lowest_mixture_of_other_formulas": [{"formula": "Ti3Bi", "space_group": "C2/m", "share_of_atoms": 0.711, "formation_energy_eV_per_atom": -0.189, "structure_is_from": "our own calculations"}, {"formula": "Ti4VBi2", "space_group": "I4/mcm", "share_of_atoms": 0.156, "formation_energy_eV_per_atom": -0.216, "structure_is_by_analogy": true}, {"formula": "TiV2", "space_group": "I4/mmm", "share_of_atoms": 0.133, "formation_energy_eV_per_atom": -0.016, "structure_is_from": "Alexandria"}], "energy_above_that_mixture_meV_per_atom": 54}, "notes_on_the_results": {"notes": ["DFT often gives a metal weak moments that the real one lacks, so this one's may not be real."]}, "run_times": {"relaxation_and_ground_state": ["The learned potential PET-OMat, first guess at the structure, which DFT may not use (9 atoms): 12 s on 4 vCPUs (AMD EPYC).", "r²SCAN single point, 22 runs (9 atoms): from 14 s (396 k-points, light settings) to 66 s (297 k-points, spin-polarised, light settings) on 4 vCPUs (AMD EPYC), summing to 15 min.", "r²SCAN single point, 9 runs (spin-polarised): from 19 s (9 atoms, 297 k-points, light settings) to 40 s (18 atoms, 162 k-points, light settings) on 16 vCPUs, summing to 4.1 min.", "r²SCAN relaxation, 6 runs (spin-polarised): from 21 s (9 atoms, 250 k-points, 7 steps) to 54 s (18 atoms, 150 k-points, 5 steps) on 16 vCPUs (AMD EPYC), summing to 3.2 min.", "r²SCAN single point with band energies (18 atoms, 7×7×7 k-mesh, bands at 84 k-points, spin-polarised): 70 s on 16 vCPUs (AMD EPYC).", "r²SCAN single point with density of states (18 atoms, 4×4×4 k-mesh, 8×8×8 k-mesh for the density of states, spin-polarised): 27 s on 16 vCPUs (AMD EPYC).", "r²SCAN+SOC single point with density of states (18 atoms, 4×4×4 k-mesh, 8×8×8 k-mesh for the density of states): 70 s on 16 vCPUs (AMD EPYC).", "Together these used 3.7 vCPU-hours."]}}